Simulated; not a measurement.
{"formula": "RbK3F4", "space_group": "Cmmm", "property": "spin–orbit splittings at the band edges", "method": {"name": "r²SCAN with spin–orbit coupling", "program": "dft", "known_error": "In our tests on 11 semiconductors with no atom heavier than tellurium, r²SCAN's split-off energies were typically 5% under the measured ones (in Carrier and Wei, arXiv:cond-mat/0403409), while its gaps are usually too narrow, and its spin splittings have had only one test against measurement (Sakano et al., arXiv:1205.3005)."}, "notes": ["The bands, and so the gap, were made self-consistent with spin–orbit coupling, with no atom moved.", "The crystal has an inversion, which with time reversal keeps every level twofold, so no band's spins are split.", "The remaining notes are on the crystal's structure and ground state.", "The gap of a halide in r²SCAN is typically 25 to 35% too narrow, by our tests."], "values": {"r²SCAN_gap_without_the_coupling_eV": 6.7, "r²SCAN_gap_with_the_coupling_eV": 6.68, "valence_top_at": "Γ", "conduction_bottom_at": "Γ", "valence_spin_splitting_meV": 0, "valence_spin_splitting_coefficient_α_eV_Å": 0, "conduction_spin_splitting_meV": 0, "conduction_spin_splitting_coefficient_α_eV_Å": 0}, "structure": {"cell": {"a": 7.645, "b": 10.805, "c": 3.817}, "sites": [["Rb", "2a", 0, 0, 0], ["K", "2b", 0.5, 0, 0], ["K", "4f", 0.25, 0.25, 0.5], ["F", "4h", 0.2601, 0, 0.5], ["F", "4i", 0, 0.2548, 0]], "relaxed_in": "r²SCAN", "starting_structure": "a calculated one from the Alexandria database"}, "ground_state": {"method": "r²SCAN", "program": "dft", "energy_above_hull_meV_per_atom": 7, "magnetic_order": "none"}, "notes_on_the_results": {"notes": ["Without the coupling, neither edge is a threefold level that lies clear of the other bands, so no split-off energy is given."]}, "run_times": {"this_property": ["r²SCAN+SOC single point with band energies (8 atoms, 54 k-points, with a search for the band edges over many further k-points): 14 s on 16 vCPUs (Intel Xeon)."]}}